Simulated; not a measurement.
{"formula": "CoIrCuGe", "space_group": "F-43m", "property": "relaxed structure and formation energy", "method": {"name": "r²SCAN", "program": "dft", "known_error": "On magnetic metals in our tests, it missed measured formation enthalpies by 0.08 eV per atom and volumes by 2% on average. Its competing phases and elements may have used any of our builds. Put on one zero, their energies agreed within 0.13 meV per atom in nine of ten, but about one magnetic run in fifty ended in another state."}, "notes": ["A learned potential took the relaxation's first steps, and DFT finished it. No distortion of lower symmetry was looked for, except any that an order of spins or orbitals brings, so the crystal may be unstable against one.", "The values with spin–orbit coupling rest on a further run, with no atom moved and the spins started along c. All the others leave it out.", "The hull is built from a list of measured and predicted phases of these elements, in the same method. Most of those were relaxed by a learned potential and then loosely by DFT, which in a few left the potential's cell as it was.", "In our tests the cohesive energies of 22 transition metals missed by 0.4 eV per atom on average, and a compound carries its elements' errors in proportion.", "The states at the Fermi level are averaged over about 0.1 eV.", "Our list of phases has no other structure of this formula, so none was compared.", "r²SCAN puts the magnetic metals Cr, Fe and Co too low in energy beside many of their compounds, so one that has been made can seem unstable, most of all where that element is among its competing phases. In our tests, the formation energies of CoSb, Co₂P, Zr₂Co, HfCo₂, FeGe, FeSi and Cr₃Si lay about 0.1 to 0.2 eV per atom above measured ones, but those of Pt's alloys with Cr or Fe (CrPt₃, FePt, FePt₃ and Fe₃Pt) lay about as far below.", "r²SCAN can give a metal moments that are too large, or that the real one lacks, and can choose the wrong order."], "values": {"formation_energy_eV_per_atom": -0.051, "energy_above_hull_meV_per_atom": 117, "cohesive_energy_eV_per_atom": 4.96, "band_gap_eV": 0.0, "states_at_fermi_level_per_eV_per_atom": 0.27, "unenhanced_sommerfeld_coefficient_mJ_per_K2_per_mol_of_atoms": 0.64, "density_g_per_cm3": 12.71, "volume_Å3_per_atom": 12.65, "magnetic_order": "antiferromagnetic", "kind_of_order_is_decided_in_this_method": true, "net_moment_μB_per_formula_unit": 0.0, "formation_energy_with_spin_orbit_eV_per_atom": -0.041, "band_gap_with_spin_orbit_eV": 0.0, "states_at_fermi_level_with_spin_orbit_per_eV_per_atom": 0.28, "dimensions_of_bonding": 3, "is_polar": false, "nearest_neighbours_Å": {"Co–Ge": 2.54, "Ir–Cu": 2.54}, "neighbours": {"Co": "4 Ge at 2.54 Å, 4 Cu at 2.54 Å and 6 Ir at 2.94 Å", "Ir": "4 Cu at 2.54 Å, 4 Ge at 2.54 Å and 6 Co at 2.94 Å", "Cu": "4 Ir at 2.54 Å, 4 Co at 2.54 Å and 6 Ge at 2.94 Å", "Ge": "4 Co at 2.54 Å, 4 Ir at 2.54 Å and 6 Cu at 2.94 Å"}, "lowest_mixture_of_other_formulas": [{"formula": "IrGe", "space_group": "Pnma", "share_of_atoms": 0.5, "formation_energy_eV_per_atom": -0.335, "structure_is_from": "the Materials Project"}, {"formula": "Co", "share_of_atoms": 0.25}, {"formula": "Cu", "share_of_atoms": 0.25}], "energy_above_that_mixture_meV_per_atom": 117}, "structure": {"cell": {"a": 5.871}, "sites": [["Co", "4a", 0, 0, 0], ["Ir", "4b", 0.5, 0.5, 0.5], ["Cu", "4c", 0.25, 0.25, 0.25], ["Ge", "4d", 0.75, 0.75, 0.75]], "relaxed_in": "r²SCAN", "before_relaxation": {"source": "a calculated one from the Open Quantum Materials Database", "space_group": "F-43m", "cell": {"a": 5.884}, "sites": [["Co", "4a", 0, 0, 0], ["Ir", "4b", 0.5, 0.5, 0.5], ["Cu", "4c", 0.25, 0.25, 0.25], ["Ge", "4d", 0.75, 0.75, 0.75]]}}, "notes_on_the_results": {"notes": ["The formation energy is relative to ferromagnetic fcc Co (lower in r²SCAN than its usual form), fcc Ir, fcc Cu and diamond Ge.", "Its electrons could fill whole bands, but these overlap the next by at least 1.89 eV."]}, "run_times": {"relaxation_and_ground_state": ["The learned potential PET-OMat, first guess at the structure, which DFT may not use (4 atoms): 10 s on 4 vCPUs (Intel Xeon).", "r²SCAN single point, 7 runs: from 5 s (4 atoms, 6×6×6 k-mesh, spin-polarised) to 36 s (8 atoms, 864 k-points, spin-polarised) on 4 vCPUs (AMD EPYC), summing to 1.9 min.", "r²SCAN single point, 2 runs (16 atoms, spin-polarised): 17 s (256 k-points, light settings) and 37 s (432 k-points) on 16 vCPUs (AMD EPYC).", "r²SCAN relaxation (4 atoms, 9×9×9 k-mesh, spin-polarised, 4 steps): 9 s on 4 vCPUs (AMD EPYC).", "r²SCAN relaxation, 3 runs (spin-polarised): from 13 s (4 atoms, 16×16×16 k-mesh, 6 steps) to 26 s (16 atoms, 200 k-points, 5 steps) on 16 vCPUs (AMD EPYC), summing to 60 s.", "r²SCAN single point with band energies (8 atoms, 864 k-points, bands at 213 k-points, spin-polarised): 19 s on 16 vCPUs (AMD EPYC).", "r²SCAN single point with density of states (8 atoms, 196 k-points, 1,568-point k-mesh for the density of states, spin-polarised): 14 s on 16 vCPUs (AMD EPYC).", "r²SCAN+SOC single point with density of states (8 atoms, 196 k-points, 1,568-point k-mesh for the density of states): 55 s on 16 vCPUs (AMD EPYC).", "Together these used 63 vCPU-minutes."]}}